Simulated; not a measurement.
{"formula": "Lu4Zr3O12", "space_group": "P1", "property": "point defect", "of": {"defect": "interstitial Zr"}, "method": {"name": "HSE06 supercell at one k-point, with the atoms held where r²SCAN left them after a search in PBEsol, and corrected for its size, with a higher spin's energy counted from its closed shell's by a second code", "program": "VASP 6.6.1, with our DFT code for the band gap and the permittivities, our DFT code for the energy of a higher spin against its closed shell, and pydefect 0.10.1 for the correction", "known_error": "This sort of defect wasn't checked systematically, but donors' levels deeper than 0.1 eV were 0.3 eV from measured ones on average, and anion vacancies' 0.5 eV. None of those checks against measurement had a state whose energy was counted from its closed shell's by a second code, as one is here."}, "notes": ["Charges from +4 to −2 were calculated, in a supercell of 76 atoms whose images lie 9.6 Å apart. There, at one mean-value k-point, away from Γ, VASP relaxed 18 defect structures with PBEsol, and then, with r²SCAN, the best at each charge that the defect held. A relaxation stops, often at its first step in the second functional, once it is predicted to gain under 4 meV more in the first or 8 meV in the second, and that gain is counted. One that runs out of steps may have up to 50 meV left. The size correction (after Kumagai and Oba) uses a static permittivity of 19 to 23 by axis.", "Where Zr has a partly filled d or f shell, its levels are less sure, since its structures and spins come from semilocal functionals, and a hybrid too can misplace such a shell.", "The remaining notes are on the crystal's structure and ground state.", "The gap in r²SCAN is typically 20 to 30% too narrow, by our tests."], "caution": "Some of these results are doubtful; see the notes after them.", "values": {"host_band_gap_eV": 5.95, "stable_charges": [4, 3, 2, 1, 0, -1], "transition_levels": [{"charges": "+4/+3", "above_valence_band_eV": 3.68, "below_conduction_band_eV": 2.27}, {"charges": "+3/+2", "above_valence_band_eV": 3.94, "below_conduction_band_eV": 2.02}, {"charges": "+2/+1", "above_valence_band_eV": 4.32, "below_conduction_band_eV": 1.63}, {"charges": "+1/0", "above_valence_band_eV": 4.66, "below_conduction_band_eV": 1.29}, {"charges": "0/-1", "above_valence_band_eV": 4.98, "below_conduction_band_eV": 0.98}]}, "structure": {"cell": {"a": 6.299, "b": 6.316, "c": 6.323, "alpha": 99.11, "beta": 99.59, "gamma": 99.35}, "sites": [["Lu", "1a", 0, 0, 0], ["Lu", "1a", 0.0888, 0.5499, 0.2497], ["Lu", "1a", 0.5334, 0.2961, 0.1751], ["Lu", "1a", 0.7014, 0.8251, 0.469], ["Zr", "1a", 0.2505, 0.0791, 0.5487], ["Zr", "1a", 0.3924, 0.6916, 0.8607], ["Zr", "1a", 0.7807, 0.3843, 0.7216], ["O", "1a", 0.0733, 0.5954, 0.9026], ["O", "1a", 0.2138, 0.256, 0.2942], ["O", "1a", 0.3155, 0.7618, 0.544], ["O", "1a", 0.3358, 0.0069, 0.9359], ["O", "1a", 0.4482, 0.3698, 0.7642], ["O", "1a", 0.4697, 0.6304, 0.1752], ["O", "1a", 0.5707, 0.1211, 0.4586], ["O", "1a", 0.7136, 0.7542, 0.8036], ["O", "1a", 0.817, 0.5025, 0.442], ["O", "1a", 0.8163, 0.2733, 0.0268], ["O", "1a", 0.9744, 0.125, 0.6782], ["O", "1a", 0.9806, 0.8699, 0.2945]], "relaxed_in": "r²SCAN", "starting_structure": "a guess, made by putting other elements into another crystal's structure, and relaxing or resizing it with learned potentials"}, "ground_state": {"method": "r²SCAN", "program": "our DFT code", "energy_above_hull_meV_per_atom": 0, "magnetic_order": "none"}, "notes_on_the_results": {"notes": ["VASP then ran HSE06 on six of the defect's structures and on the perfect cell, with the atoms held. Those are the states that were stable in r²SCAN or might become so, with any other spin that lay lowest in PBEsol but that neither of the two could hold, and the hybrid hasn't tested any other charge. The valence-band top is the perfect cell's highest level, moved by r²SCAN's step from its k-point to the true top, and the gap of 6.0 eV is HSE06's by our DFT code.", "As the Fermi level rises through the gap, the defect's charge goes from +4 to +3, then +2, then +1, then 0, then −1. (+4/+3) lies 3.68 eV above the valence-band top and 2.27 eV below the conduction-band bottom. (+3/+2) lies 3.94 eV above the valence-band top and 2.02 eV below the conduction-band bottom. (+2/+1) lies 4.32 eV above the valence-band top and 1.63 eV below the conduction-band bottom. (+1/0) lies 4.66 eV above the valence-band top and 1.29 eV below the conduction-band bottom. (0/−1) lies 4.98 eV above the valence-band top and 0.98 eV below the conduction-band bottom.", "Counting from the valence-band top, the study from r²SCAN's energies, in the same gap, has (+4/+3) at 3.62 eV; (+3/+2) at 3.84 eV; (+2/+1) at 4.23 eV; (+1/0) at 4.56 eV; (0/−1) at 4.84 eV.", "At a charge of +4, it has 6 O at 2.04 to 2.08 Å. At a charge of +3, with one unpaired electron and 80% of the atoms' spin on two Zr, it has 6 O at 2.07 to 2.14 Å. At a charge of +2, with two unpaired electrons and 50% of the atoms' spin on one Zr, it has 6 O at 2.12 to 2.19 Å. At a charge of +1, with one unpaired electron and 71% of the atoms' spin on two Zr, it has 6 O at 2.14 to 2.23 Å. At a charge of 0, with two unpaired electrons and 53% of the atoms' spin on two Zr, it has 6 O at 2.16 to 2.25 Å.", "Where a closed shell's last filled and first empty orbitals lay close in energy and were at least partly localised, our DFT code relaxed it in r²SCAN both without spin and as a triplet. For the charge of 0, where they lay 0.77 eV apart, the triplet was then relaxed in VASP too, and there it lies 0.03 eV higher than the closed shell. So the spin at 0 is unsure in r²SCAN. Our DFT code then ran HSE06 on both spins, each held at its own structure in r²SCAN. The higher spin's energy is VASP's for the closed shell plus our DFT code's difference, and its atoms' spins are our DFT code's, by Hirshfeld's partition. In HSE06 the triplet at 0 is 0.03 eV lower than the closed shell, and takes its place. That is too near for HSE06 to settle the spin. No state with opposed spins and no net moment was sought.", "Each charge's spin was chosen at a k-point that splits degenerate levels, and in PBEsol unless another came close there or a triplet was run as above, so a higher one may be the true one. Only its likeliest places were calculated, so a lower one may have been missed. Only the nearest neighbours are listed, so longer bonds may be left out.", "HSE06 often makes so wide a gap too narrow, by a few tenths of an eV or, in the widest, by over 2 eV, so levels may lie further from one edge or both than is given, and one just inside the true gap may be missed.", "Another form of this crystal is 2 meV per atom lower, so this one may be unstable to a distortion that this supercell can't hold."]}, "run_times": {"this_property": ["Our DFT code, r²SCAN single point (19 atoms, 48 k-points): 23 s on 4 vCPUs (AMD EPYC).", "Our DFT code, HSE06 single point with band energies (19 atoms, 3×3×3 k-mesh, bands at 9 k-points): 3.9 min on 16 vCPUs (AMD EPYC).", "Our DFT code, r²SCAN single point with band energies (19 atoms, 100 k-points, bands at 4 k-points): 18 s on 16 vCPUs (AMD EPYC).", "Our DFT code, r²SCAN DFPT Γ-point phonons, permittivity and Born charges with their ground state (19 atoms, 48 k-points, further k-points of its own for the field's response): 88 s on 16 vCPUs (AMD EPYC).", "pydefect, finite-size charge corrections, 28 runs: 2 to 4 s each on 4 vCPUs, summing to 67 s.", "Our DFT code, r²SCAN relaxation of a supercell's atoms, to compare its spins, 4 runs (77 atoms, 1 k-point): from 60 s (2 steps) to 18 min (spin-polarised, 7 steps) on 4 vCPUs (Intel Xeon), summing to 28 min.", "Our DFT code, HSE06 single point of a supercell, to compare its spins, 2 runs (77 atoms, 1 k-point): 4.3 min and 9.6 min (spin-polarised) on 4 vCPUs (Intel Xeon).", "Its runs, timed or not, include those on the perfect crystal, and the semilocal search for the defect's structures."]}}